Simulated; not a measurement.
{"formula": "CsNpO4", "space_group": "P4/mmm", "property": "Bader charges", "method": {"name": "r²SCAN, with Bader's analysis of the density", "program": "our DFT code", "known_error": "In our tests on over 100 crystals, our DFT code's and VASP's mean charges of an element differed by 0.01 e in the median, and by about 0.3 e at most, in perchlorates, where our DFT code's match a calculation with all the electrons."}, "notes": ["Sites are numbered by element in the order of the structure's list, and are given only where an element's atoms differ by 0.05 e or more.", "A Bader charge is not an oxidation state: in a salt it's usually smaller, and in an alloy it also counts how the atoms share the space.", "Our own script averages the atoms' charges, and gives any maximum of the density on a bond between two like atoms of a non-metal or metalloid to those atoms.", "The values leave out spin–orbit coupling.", "The remaining notes are on the crystal's structure and ground state.", "Where empty 5f levels set the gap, that in r²SCAN can be far narrower than a hybrid functional's, and we haven't tested it against measurement.", "With spin–orbit coupling a gap in r²SCAN is usually too narrow, so it needn't be nearer the real one than the gap without."], "values": {"mean_charges_e": {"Cs": 0.92, "Np": 2.97, "O": -0.97}, "charges_of_unlike_sites_e": {"O1": -1.03, "O2": -0.92}, "mean_basin_volumes_Å3": {"Cs": 36.1, "Np": 13.4, "O": 16.2}}, "structure": {"cell": {"a": 4.209, "c": 6.45}, "sites": [["Cs", "1a", 0, 0, 0], ["Np", "1d", 0.5, 0.5, 0.5], ["O", "2e", 0, 0.5, 0.5], ["O", "2h", 0.5, 0.5, 0.217]], "relaxed_in": "r²SCAN", "starting_structure": "a calculated one from the Alexandria database"}, "ground_state": {"method": "r²SCAN", "program": "our DFT code", "energy_above_hull_meV_per_atom": 26, "magnetic_order": "none"}, "notes_on_the_results": {"notes": ["The remaining notes are on the crystal's structure and ground state.", "The crystal lies 26 meV per atom above another structure of this formula, one built by analogy with a form of BaNpO₄, in space group P2_1/c."]}, "run_times": {"this_property": ["Our DFT code, r²SCAN single point with Bader charges (6 atoms, 384 k-points): 22 s on 4 vCPUs (Intel Xeon)."]}}